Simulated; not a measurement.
{"formula": "SrMnO3", "space_group": "P6_3mc", "property": "band gap", "method": {"name": "HSE06, without phonons or spin–orbit coupling", "program": "dft", "known_error": "In our tests on 44 magnetic insulators of 3d metals, HSE06 missed the measured gap, mostly an edge of absorption, by 0.7 eV on average, and was usually too wide."}, "notes": ["Whether the gap is direct is judged in the zone of the magnetic cell, which is twice as large as the crystal's primitive cell and folds its bands.", "Excitations within a partly filled d shell can absorb light far below this gap.", "The remaining notes are on the crystal's structure and ground state.", "r²SCAN+U can choose the wrong magnetic order, or give one to a crystal that really has none."], "structure": {"cell": {"a": 5.479, "c": 4.846}, "sites": [["Sr", "2b", "1/3", "2/3", 0], ["Mn", "2a", 0, 0, 0.1644], ["O", "6c", 0.1536, 0.8464, 0.411]], "relaxed_in": "r²SCAN+U (U = 1.7 eV on Mn)", "starting_structure": "a calculated one from the Alexandria database"}, "values": {"band_gap_eV": 3.9, "gap_type": "direct", "least_direct_gap_eV": 3.9, "sizes_of_the_largest_moments_within_atomic_spheres_μB": {"Mn": 2.56}}, "measured": ["Measured on SrMnO3 (4H hexagonal perovskite, P63/mmc): band gap 2.5 eV (film, UV-Vis transmission).", "Measured on SrMnO3 (cubic perovskite, Pm-3m): ordered moment 2.6 μB (for Mn).", "Measured on SrMnO3 (Pm-3m): ordered moment 2.6 μB (for Mn, 77 K, neutron diffraction)."], "ground_state": {"method": "r²SCAN+U", "program": "dft", "energy_above_hull_meV_per_atom": 49, "band_gap_eV": 2.75, "magnetic_order": "antiferromagnetic"}, "notes_on_the_results": {"notes": ["The remaining notes are on the crystal's structure and ground state.", "The crystal lies 49 meV per atom above another structure of this formula, one from the Materials Project in space group C222_1."]}, "run_times": {"this_property": ["HSE06 single point (20 atoms, 32 k-points, spin-polarised): 36 s on 16 vCPUs (Intel Xeon)."]}}